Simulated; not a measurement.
{"formula": "Na4Np3TaN8", "space_group": "R-3m", "property": "electric field gradients and quadrupole couplings", "method": {"name": "r²SCAN", "program": "dft", "known_error": "In our tests on 74 crystals, none a known magnet or with a U, 83 quadrupole couplings lay typically 10% from the measured ones, but small ones can be far off, and in four salts with nearly degenerate d orbitals Fe's Mössbauer splittings were mostly 1.6 to 3 times too large."}, "notes": ["The gradients are for atoms at rest. Vzz is the tensor's principal value of largest size. A coupling is the size of eQVzz/h, for the isotope's tabulated quadrupole moment Q (Stone, IAEA, INDC(NDS)-0833, 2021). A site's number counts its element's sites in the structure's order.", "Spin–orbit coupling is left out, which can move the gradients at and beside Np and Ta. In our tests it moved some heavy elements' by next to nothing, and Bi's in Bi₂Se₃ by over half.", "The gradients are those of the magnetic state, whose order, uneven filling of the orbitals or slight distortion can give a site a gradient or an asymmetry that the structure's symmetry forbids. Where it makes a site's atoms differ, the largest is given. An NQR line leaves out the hyperfine field of that order, which would split it.", "The remaining notes are on the crystal's structure and ground state.", "A partly filled 5f shell has several states in r²SCAN, and a calculation can end in one that is up to 0.1 eV per atom above the lowest, with another gap and another ranking of the magnetic orders. In our tests, r²SCAN's volumes for metals with moments on uranium, plutonium or americium ran from 6% too small to 15% too large.", "The ground state's moments on neptunium are the spins alone, without the orbital moments that spin–orbit coupling brings. The real moments on neptunium, and their order, may be quite different, and in many such metals they vanish.", "DFT can miss strong correlation in the 5f bands of neptunium, so the real states at the Fermi level may be quite different.", "r²SCAN can give a metal moments that are too large, or that the real one lacks, and can choose the wrong order."], "caution": "Some of these results are doubtful; see the notes after them.", "structure": {"cell": {"a": 6.767, "c": 16.906}, "sites": [["Na", "3a", 0, 0, 0], ["Na", "9e", 0.5, 0, 0], ["Np", "9d", 0.5, 0, 0.5], ["Ta", "3b", 0, 0, 0.5], ["N", "6c", 0, 0, 0.2293], ["N", "18h", 0.1595, 0.8405, 0.5626]], "relaxed_in": "r²SCAN", "starting_structure": "a calculated one from the Alexandria database"}, "values": {"sites": {"Na1": {"Vzz_1e21_V_per_m2": -0.45, "asymmetry": 0.0, "Vzz_axis": "along c", "isotope": "23Na", "quadrupole_coupling_size_MHz": 1.13, "highest_NQR_line_MHz": 0.567}, "Na2": {"Vzz_1e21_V_per_m2": -0.82, "asymmetry": 0.05, "Vzz_axis": "at 43° to its shortest bond (to N)", "isotope": "23Na", "quadrupole_coupling_size_MHz": 2.06, "highest_NQR_line_MHz": 1.03}, "Np": {"Vzz_1e21_V_per_m2": null}, "Ta": {"Vzz_1e21_V_per_m2": 15.9, "asymmetry": 0.0, "isotope": "181Ta", "quadrupole_coupling_size_MHz": 1221, "highest_NQR_line_MHz": 262}, "N1": {"Vzz_1e21_V_per_m2": 1.59, "asymmetry": 0.0, "isotope": "14N", "quadrupole_coupling_size_MHz": 0.787, "highest_NQR_line_MHz": 0.59}, "N2": {"Vzz_1e21_V_per_m2": 0.95, "asymmetry": 0.36, "isotope": "14N", "quadrupole_coupling_size_MHz": 0.469, "highest_NQR_line_MHz": 0.394}}}, "ground_state": {"method": "r²SCAN", "program": "dft", "energy_above_hull_meV_per_atom": 39, "magnetic_order": "ferromagnetic", "kind_of_order_is_decided_in_this_method": false}, "notes_on_the_results": {"notes": ["In 10²¹ V/m², Vzz comes out as +77.2 (asymmetry 0.12) at Np. That isn't given as a value, since the f shell may be partly filled, and this calculation can't be relied on for which of its orbitals are filled.", "At Ta, N1 and N2, a coarser mesh of k-points may change the gradient by up to a quarter, or by 0.04 × 10²¹ V/m² where it is small.", "The remaining notes are on the crystal's structure and ground state.", "The magnetic order is undecided, since the lowest states are too close to rank with confidence.", "The ground state's bands, in r²SCAN, touch or overlap only slightly, and that functional can close a real gap."]}, "run_times": {"this_property": ["r²SCAN single point with electric field gradients, 2 runs (16 atoms, spin-polarised): 67 s (432 k-points) and 2.1 min (1,024 k-points) on 16 vCPUs (Intel Xeon)."]}}